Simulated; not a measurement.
{"material": "amorphous Hf₀.₉In₀.₁O₁.₉₅ on Si", "family": "amorphous insulators on silicon, germanium and other cubic channels", "design": {"channel": "Si", "host": "Hf", "guest": "In", "share": 0.1, "nitrogen": 0}, "what": "one periodic stack of amorphous Hf₀.₉In₀.₁O₁.₉₅ and Si(001), with two interfaces", "formula": "Hf34In4O90Si88", "method": "A stack is periodic, with two abrupt interfaces on Si(001), and has no native oxide, interlayer, hydrogen or fixed charge. The insulator has just enough extra anions to take the electrons of the faces' cut bonds. The insulator was melted and quenched between the faces by the learned potential PET-MAD, with every mass set to 25 u, under restraints that keep the channel whole, its back bonds free of anions, the anions apart and the film unpolarised. Then r²SCAN relaxed it for up to about eight steps at one k-point, with the channel's inner planes held, and lined up the two sides by the potentials at their atoms. The insulator's edges are medians over 6 cells of the glass alone, which PET-MAD quenched and r²SCAN relaxed. They are from PBE0 with 1/ε∞ of exact exchange, in one snapshot of PET-MAD's zero-point and 300 K vibrations. The channel's edges are HSE06's at r²SCAN's lattice, with the valence edge raised as spin–orbit coupling raises r²SCAN's. The code is our DFT code, but for the channel's lattice and spin–orbit shift and the glass's ε∞, which are VASP's.", "check_against_measurements": {"summary": "This method failed its check, against internal photoemission from one group on 12 channels and photoemission from seven groups on silicon. Between channels, a change in the insulator's conduction edge over the channel's valence edge was 0.68 eV off (root mean square), where 0.5 was allowed and predicting no change gives 0.70. A change of insulator was 0.69 eV off for electrons, against 0.64, and 0.87 for holes, against 0.92. Without silica, both were about twice as far off as predicting no change. Against internal photoemission, the conduction edges of insulators other than silica lay 0.5 eV too low on silicon, on average, and 0.5 eV too high on germanium. Barriers for holes were 0.7 eV too high on average, and Al₂O₃'s and HfO₂'s on silicon 0.9 to 2.3 eV too high. Nine of the alloy channels weren't compared, SiGe among them. The channel's gap, which the barrier for electrons subtracts, is unchecked, as are the density, the permittivity and the bonds.", "properties": {}}, "caveats": ["The potential feels no long-range field, and it sets where the ions near the interface end up, and so the interface's dipole. Melting eight pairs again in r²SCAN moved their mean barriers by up to 0.7 eV, and the standard errors leave that out.", "A stack has a gap if r²SCAN gives it over 0.3 eV at its one k-point. The others are averaged in, and the mean is unsound if they are the majority.", "By our own rule, a cell is partly crystallised if its cations' strongest Bragg peak is over half a perfect crystal's. Glassy ones have 0.15 to 0.4 of it, and some lie between.", "The hybrid's gaps of these glasses can miss those of real films by about 2 eV either way. Silica's is 9.9 eV against a measured 8.9 (Afanas'ev and Stesmans, 2000)."], "against_photoemission": "This very pair wasn't compared. In the check's HfO₂ on Si, the insulator's conduction edge over the channel's valence edge is 0.65 eV below the median of 3 series of measurements (whose values span 0.1 eV), and the barrier for holes is 1.12 eV above the median of 6 series of measurements (whose values span 0.6 eV). In the check's Hf₀.₉Si₀.₁O₂ on Si, the insulator's conduction edge over the channel's valence edge is 0.25 eV below one group's measured value, and the barrier for holes is 0.63 eV above one group's measured value. This design may miss by another amount.", "this_stack": {"electron_barrier_ev": 2.202, "hole_barrier_ev": 2.381, "r2scan_gap_at_one_k_point_ev": 0.098}, "mean_of_all_stacks": {"electron_barrier_ev": 1.417, "hole_barrier_ev": 3.167, "percent_with_a_gap": 50.0}, "partly_crystallised": false, "strongest_bragg_peak_of_the_cations": 0.216, "mean_atom_of_the_channel_faces": {"bonds_to_insulator_anions": 2.0, "bonds_to_insulator_cations": 0.0, "bonds_along_the_face": 0.0, "share_with_under_four_bonds": 0.0}, "largest_force_left_ev_angstrom": 0.1, "quench_ps": 13.8, "structure_from_learned_potential": {"lattice_angstrom": [[10.88, 0.0, 0.0], [0.0, 10.88, 0.0], [0.0, 0.0, 32.089]], "sites_fractional": [["Si", 0.9791, 0.9842, 0.4158], ["Si", 0.2589, 0.2817, 0.4285], ["Si", 0.0264, 0.5212, 0.4231], ["Si", 0.2295, 0.7303, 0.4267], ["Si", 0.5389, 0.0277, 0.4324], ["Si", 0.7499, 0.2287, 0.4208], ["Si", 0.4807, 0.4752, 0.4283], ["Si", 0.7732, 0.7733, 0.4261], ["Si", 0.1309, 0.3809, 0.3797], ["Si", 0.3757, 0.1261, 0.3903], ["Si", 0.1289, 0.8703, 0.381], ["Si", 0.3759, 0.6223, 0.3848], ["Si", 0.6269, 0.374, 0.3842], ["Si", 0.8716, 0.1206, 0.374], ["Si", 0.6273, 0.8801, 0.3844], ["Si", 0.8762, 0.6272, 0.3834], ["Si", 0.0033, 0.2533, 0.3385], ["Si", 0.2553, 0.0035, 0.3421], ["Si", 0.9999, 0.7489, 0.339], ["Si", 0.2546, 0.5051, 0.3383], ["Si", 0.4984, 0.2477, 0.342], ["Si", 0.7442, 0.9943, 0.3365], ["Si", 0.5005, 0.751, 0.3421], ["Si", 0.7495, 0.5009, 0.341], ["Si", 0.125, 0.125, 0.2967], ["Si", 0.375, 0.375, 0.2967], ["Si", 0.125, 0.625, 0.2967], ["Si", 0.375, 0.875, 0.2967], ["Si", 0.625, 0.125, 0.2967], ["Si", 0.875, 0.375, 0.2967], ["Si", 0.625, 0.625, 0.2967], ["Si", 0.875, 0.875, 0.2967], ["Si", 0.0, 0.0, 0.2543], ["Si", 0.25, 0.25, 0.2543], ["Si", 0.0, 0.5, 0.2543], ["Si", 0.25, 0.75, 0.2543], ["Si", 0.5, 0.0, 0.2543], ["Si", 0.75, 0.25, 0.2543], ["Si", 0.5, 0.5, 0.2543], ["Si", 0.75, 0.75, 0.2543], ["Si", 0.125, 0.375, 0.2119], ["Si", 0.375, 0.125, 0.2119], ["Si", 0.125, 0.875, 0.2119], ["Si", 0.375, 0.625, 0.2119], ["Si", 0.625, 0.375, 0.2119], ["Si", 0.875, 0.125, 0.2119], ["Si", 0.625, 0.875, 0.2119], ["Si", 0.875, 0.625, 0.2119], ["Si", 0.0, 0.25, 0.1695], ["Si", 0.25, 0.0, 0.1695], ["Si", 0.0, 0.75, 0.1695], ["Si", 0.25, 0.5, 0.1695], ["Si", 0.5, 0.25, 0.1695], ["Si", 0.75, 0.0, 0.1695], ["Si", 0.5, 0.75, 0.1695], ["Si", 0.75, 0.5, 0.1695], ["Si", 0.125, 0.125, 0.1271], ["Si", 0.375, 0.375, 0.1271], ["Si", 0.125, 0.625, 0.1271], ["Si", 0.375, 0.875, 0.1271], ["Si", 0.625, 0.125, 0.1271], ["Si", 0.875, 0.375, 0.1271], ["Si", 0.625, 0.625, 0.1271], ["Si", 0.875, 0.875, 0.1271], ["Si", 0.9941, 0.0014, 0.0854], ["Si", 0.2495, 0.2532, 0.0845], ["Si", 0.0014, 0.4949, 0.0853], ["Si", 0.252, 0.7484, 0.0848], ["Si", 0.4969, 1.0, 0.0849], ["Si", 0.7494, 0.2513, 0.0833], ["Si", 0.5001, 0.4973, 0.0838], ["Si", 0.7492, 0.7533, 0.0855], ["Si", 0.1237, 0.3726, 0.0404], ["Si", 0.3701, 0.1244, 0.0431], ["Si", 0.1209, 0.8749, 0.0461], ["Si", 0.3702, 0.6171, 0.0414], ["Si", 0.6233, 0.3734, 0.0396], ["Si", 0.8692, 0.1206, 0.0409], ["Si", 0.6235, 0.8769, 0.0428], ["Si", 0.8733, 0.6217, 0.0464], ["Si", 0.0146, 0.2254, 0.0004], ["Si", 0.221, 0.0163, 0.0035], ["Si", 0.0177, 0.7282, 0.0063], ["Si", 0.2239, 0.5177, 0.9958], ["Si", 0.5078, 0.2305, 0.9991], ["Si", 0.7188, 0.0221, 0.9976], ["Si", 0.5172, 0.7282, 0.0041], ["Si", 0.7323, 0.5252, 0.0008], ["Hf", 0.7661, 0.4248, 0.5747], ["O", 0.0631, 0.3874, 0.5392], ["O", 0.4994, 0.0187, 0.9149], ["O", 0.1688, 0.9216, 0.5367], ["O", 0.5464, 0.531, 0.4684], ["O", 0.8566, 0.8015, 0.7959], ["O", 0.7306, 0.5386, 0.8004], ["O", 0.2764, 0.9469, 0.9642], ["O", 0.9322, 0.7733, 0.8719], ["O", 0.2703, 0.4367, 0.8659], ["O", 0.7678, 0.3122, 0.8852], ["O", 0.5206, 0.9735, 0.4785], ["Hf", 0.8642, 0.6794, 0.9196], ["O", 0.5446, 0.5007, 0.888], ["O", 0.9393, 0.3859, 0.6181], ["Hf", 0.3203, 0.309, 0.911], ["Hf", 0.9141, 0.5414, 0.6549], ["Hf", 0.5826, 0.2444, 0.7681], ["O", 0.7728, 0.0043, 0.5123], ["Hf", 0.3603, 0.9015, 0.9114], ["O", 0.4937, 0.7467, 0.522], ["O", 0.0694, 0.5781, 0.8393], ["O", 0.8911, 0.3281, 0.7876], ["O", 0.5034, 0.3933, 0.8094], ["O", 0.7353, 0.2598, 0.6116], ["Hf", 0.6009, 0.9187, 0.5327], ["O", 0.8472, 0.7931, 0.642], ["Hf", 0.8884, 0.6417, 0.8203], ["O", 0.6586, 0.3586, 0.7297], ["O", 0.4416, 0.2795, 0.9577], ["O", 0.7041, 0.7743, 0.555], ["O", 0.2829, 0.7888, 0.4686], ["Hf", 0.403, 0.9034, 0.6221], ["Hf", 0.6316, 0.6224, 0.5145], ["O", 1.0, 0.1123, 0.5335], ["O", 0.0671, 0.8201, 0.6097], ["Hf", 0.3332, 0.3249, 0.8064], ["O", 0.3193, 0.7526, 0.5983], ["O", 0.8348, 0.2832, 0.5378], ["O", 0.6386, 0.0812, 0.7515], ["Hf", 0.1161, 0.3312, 0.5986], ["O", 0.2188, 0.4349, 0.7781], ["O", 0.61, 0.481, 0.5543], ["O", 0.4687, 0.7721, 0.9585], ["Hf", 0.5131, 0.6697, 0.9063], ["O", 0.9588, 0.5479, 0.7711], ["O", 0.0183, 0.5532, 0.9208], ["Hf", 0.9449, 0.939, 0.5048], ["O", 0.9557, 0.1212, 0.6142], ["O", 0.9542, 0.2887, 0.9602], ["O", 0.44, 0.0815, 0.6513], ["Hf", 0.1808, 0.5758, 0.8904], ["O", 0.7481, 0.9678, 0.9525], ["Hf", 0.1701, 0.6472, 0.6065], ["O", 0.8536, 0.2623, 0.4543], ["O", 0.2025, 0.1677, 0.593], ["Hf", 0.6585, 0.4283, 0.8466], ["O", 0.9875, 0.4633, 0.4683], ["Hf", 0.8027, 0.4593, 0.7455], ["In", 0.6154, 0.1331, 0.6376], ["Hf", 0.8556, 0.2075, 0.8363], ["O", 0.4044, 0.2042, 0.766], ["O", 0.7715, 0.5789, 0.617], ["O", 0.1154, 0.1173, 0.9915], ["O", 0.0201, 0.0502, 0.459], ["Hf", 0.9139, 0.2335, 0.664], ["O", 0.3396, 0.2118, 0.8573], ["Hf", 0.0195, 0.5722, 0.5209], ["O", 0.5374, 0.8113, 0.6497], ["O", 0.2235, 0.0754, 0.7219], ["O", 0.8167, 0.5464, 0.8735], ["O", 0.8002, 0.5108, 0.9559], ["Hf", 0.8227, 0.119, 0.5672], ["O", 0.2257, 0.9617, 0.6376], ["Hf", 0.0766, 0.0772, 0.7571], ["O", 0.7587, 0.004, 0.8579], ["In", 0.4084, 0.9856, 0.7481], ["O", 0.9136, 0.9341, 0.5695], ["O", 0.2419, 0.9675, 0.8741], ["O", 0.9029, 0.4, 0.6956], ["O", 0.7817, 0.601, 0.7012], ["O", 0.3712, 0.3769, 0.4414], ["O", 0.9497, 0.1596, 0.7197], ["Hf", 0.9236, 0.9308, 0.8336], ["O", 0.9756, 0.0925, 0.8684], ["Hf", 0.0575, 0.4162, 0.8035], ["O", 0.1218, 0.6293, 0.4416], ["O", 0.6902, 0.7432, 0.9139], ["Hf", 0.0992, 0.0031, 0.5863], ["O", 0.6782, 0.2487, 0.8207], ["O", 0.8842, 0.8777, 0.4393], ["O", 0.7652, 0.1085, 0.6761], ["Hf", 0.6514, 0.9329, 0.9], ["O", 0.9964, 0.5999, 0.5863], ["O", 0.655, 0.0352, 0.582], ["In", 0.2495, 0.1405, 0.6616], ["O", 0.9871, 0.9286, 0.7233], ["O", 0.1892, 0.6482, 0.5402], ["Hf", 0.9097, 0.3967, 0.9128], ["Hf", 0.8725, 0.7473, 0.5788], ["O", 0.2551, 0.4739, 0.9477], ["O", 0.9421, 0.7727, 0.9661], ["Hf", 0.6967, 0.7467, 0.6723], ["Hf", 0.3091, 0.7957, 0.5303], ["O", 0.7182, 0.7265, 0.4691], ["O", 0.0932, 0.9727, 0.809], ["O", 0.8293, 0.5587, 0.5326], ["O", 0.6414, 0.1374, 0.4377], ["O", 0.723, 0.862, 0.7151], ["O", 0.3152, 0.6999, 0.9002], ["O", 0.1055, 0.266, 0.6609], ["O", 0.8797, 0.0688, 0.7893], ["O", 0.177, 0.2126, 0.9148], ["O", 0.1295, 0.6347, 0.9927], ["O", 0.6174, 0.6204, 0.9907], ["Hf", 0.9958, 0.2638, 0.4939], ["Hf", 0.8001, 0.0206, 0.7308], ["O", 0.4311, 0.9383, 0.5628], ["O", 0.5078, 0.8195, 0.873], ["O", 0.1385, 0.2165, 0.8023], ["O", 0.9963, 0.3379, 0.8605], ["O", 0.0686, 0.6425, 0.6657], ["In", 0.0234, 0.8317, 0.6725], ["Hf", 0.1578, 0.1188, 0.8595], ["O", 0.2165, 0.4717, 0.6127], ["O", 0.6183, 0.1321, 0.9917], ["O", 0.1646, 0.2581, 0.4664], ["O", 0.9614, 0.7554, 0.5184]]}, "structure_after_r2scan": {"lattice_angstrom": [[10.88, 0.0, 0.0], [0.0, 10.88, 0.0], [0.0, 0.0, 32.089]], "sites_fractional": [["Si", 0.9815, 0.9821, 0.415], ["Si", 0.2601, 0.2831, 0.4284], ["Si", 0.0284, 0.5229, 0.4226], ["Si", 0.2331, 0.732, 0.4262], ["Si", 0.5408, 0.0273, 0.4319], ["Si", 0.7528, 0.228, 0.4202], ["Si", 0.4833, 0.4754, 0.428], ["Si", 0.7748, 0.7731, 0.4254], ["Si", 0.1304, 0.3801, 0.3794], ["Si", 0.3768, 0.1262, 0.3898], ["Si", 0.1317, 0.8703, 0.3799], ["Si", 0.3786, 0.6229, 0.3843], ["Si", 0.6283, 0.3739, 0.3835], ["Si", 0.8745, 0.12, 0.3733], ["Si", 0.6272, 0.8787, 0.384], ["Si", 0.8767, 0.6262, 0.3828], ["Si", 0.004, 0.2536, 0.3382], ["Si", 0.2564, 0.0047, 0.3417], ["Si", 0.0005, 0.749, 0.3391], ["Si", 0.255, 0.5051, 0.3389], ["Si", 0.4988, 0.2478, 0.3423], ["Si", 0.7441, 0.9946, 0.337], ["Si", 0.501, 0.7511, 0.3416], ["Si", 0.7498, 0.5006, 0.3407], ["Si", 0.125, 0.125, 0.2967], ["Si", 0.375, 0.375, 0.2967], ["Si", 0.125, 0.625, 0.2967], ["Si", 0.375, 0.875, 0.2967], ["Si", 0.625, 0.125, 0.2967], ["Si", 0.875, 0.375, 0.2967], ["Si", 0.625, 0.625, 0.2967], ["Si", 0.875, 0.875, 0.2967], ["Si", 0.0, 0.0, 0.2543], ["Si", 0.25, 0.25, 0.2543], ["Si", 0.0, 0.5, 0.2543], ["Si", 0.25, 0.75, 0.2543], ["Si", 0.5, 0.0, 0.2543], ["Si", 0.75, 0.25, 0.2543], ["Si", 0.5, 0.5, 0.2543], ["Si", 0.75, 0.75, 0.2543], ["Si", 0.125, 0.375, 0.2119], ["Si", 0.375, 0.125, 0.2119], ["Si", 0.125, 0.875, 0.2119], ["Si", 0.375, 0.625, 0.2119], ["Si", 0.625, 0.375, 0.2119], ["Si", 0.875, 0.125, 0.2119], ["Si", 0.625, 0.875, 0.2119], ["Si", 0.875, 0.625, 0.2119], ["Si", 0.0, 0.25, 0.1695], ["Si", 0.25, 0.0, 0.1695], ["Si", 0.0, 0.75, 0.1695], ["Si", 0.25, 0.5, 0.1695], ["Si", 0.5, 0.25, 0.1695], ["Si", 0.75, 0.0, 0.1695], ["Si", 0.5, 0.75, 0.1695], ["Si", 0.75, 0.5, 0.1695], ["Si", 0.125, 0.125, 0.1271], ["Si", 0.375, 0.375, 0.1271], ["Si", 0.125, 0.625, 0.1271], ["Si", 0.375, 0.875, 0.1271], ["Si", 0.625, 0.125, 0.1271], ["Si", 0.875, 0.375, 0.1271], ["Si", 0.625, 0.625, 0.1271], ["Si", 0.875, 0.875, 0.1271], ["Si", 0.9937, 0.0025, 0.0853], ["Si", 0.2492, 0.2536, 0.0844], ["Si", 0.9998, 0.4966, 0.0849], ["Si", 0.251, 0.7494, 0.0849], ["Si", 0.4963, 0.0008, 0.0847], ["Si", 0.7486, 0.2524, 0.0834], ["Si", 0.4999, 0.4985, 0.0838], ["Si", 0.749, 0.7541, 0.0855], ["Si", 0.1237, 0.3748, 0.0402], ["Si", 0.3701, 0.1255, 0.0424], ["Si", 0.1217, 0.8772, 0.0458], ["Si", 0.3705, 0.6193, 0.0414], ["Si", 0.6238, 0.3762, 0.0392], ["Si", 0.869, 0.1232, 0.0407], ["Si", 0.6249, 0.8791, 0.0424], ["Si", 0.8724, 0.6243, 0.0454], ["Si", 0.0147, 0.2284, 0.0004], ["Si", 0.22, 0.0192, 0.0028], ["Si", 0.0188, 0.7311, 0.0063], ["Si", 0.2239, 0.5206, 0.996], ["Si", 0.5083, 0.233, 0.9993], ["Si", 0.719, 0.0258, 0.9975], ["Si", 0.5171, 0.7307, 0.0045], ["Si", 0.7307, 0.529, 0.9998], ["Hf", 0.7682, 0.427, 0.575], ["O", 0.0675, 0.3897, 0.5387], ["O", 0.4998, 0.0232, 0.9144], ["O", 0.1724, 0.9246, 0.5361], ["O", 0.5504, 0.5315, 0.4677], ["O", 0.8623, 0.8106, 0.7951], ["O", 0.7368, 0.5464, 0.7987], ["O", 0.2725, 0.9509, 0.9629], ["O", 0.9343, 0.7816, 0.8718], ["O", 0.269, 0.4413, 0.865], ["O", 0.7724, 0.3206, 0.8837], ["O", 0.5221, 0.9736, 0.4779], ["Hf", 0.8675, 0.6862, 0.9194], ["O", 0.5482, 0.5085, 0.887], ["O", 0.9442, 0.3889, 0.6172], ["Hf", 0.3219, 0.314, 0.9112], ["Hf", 0.9191, 0.5455, 0.6544], ["Hf", 0.5876, 0.2554, 0.7668], ["O", 0.7747, 0.0057, 0.511], ["Hf", 0.3621, 0.904, 0.9113], ["O", 0.4971, 0.7475, 0.5214], ["O", 0.0753, 0.5908, 0.8389], ["O", 0.9052, 0.3361, 0.7852], ["O", 0.509, 0.4017, 0.8083], ["O", 0.7359, 0.2613, 0.6096], ["Hf", 0.6047, 0.9195, 0.5325], ["O", 0.8514, 0.7948, 0.6418], ["Hf", 0.8933, 0.651, 0.8196], ["O", 0.6662, 0.3661, 0.7279], ["O", 0.4424, 0.2835, 0.9578], ["O", 0.7091, 0.7753, 0.5538], ["O", 0.2859, 0.7898, 0.4681], ["Hf", 0.4069, 0.9074, 0.6218], ["Hf", 0.6353, 0.6234, 0.5148], ["O", 0.001, 0.1141, 0.5317], ["O", 0.0691, 0.8231, 0.6086], ["Hf", 0.3393, 0.3337, 0.8067], ["O", 0.3223, 0.7561, 0.5982], ["O", 0.8395, 0.2871, 0.5368], ["O", 0.6433, 0.0922, 0.7496], ["Hf", 0.1202, 0.3319, 0.5983], ["O", 0.226, 0.4424, 0.7768], ["O", 0.6124, 0.4819, 0.5536], ["O", 0.467, 0.7796, 0.9597], ["Hf", 0.5189, 0.6744, 0.9086], ["O", 0.9658, 0.5579, 0.7704], ["O", 0.02, 0.559, 0.9197], ["Hf", 0.9475, 0.9404, 0.5044], ["O", 0.96, 0.1278, 0.6123], ["O", 0.9568, 0.2924, 0.9596], ["O", 0.442, 0.0869, 0.6486], ["Hf", 0.1847, 0.5821, 0.8905], ["O", 0.7511, 0.9733, 0.9523], ["Hf", 0.1747, 0.6493, 0.6065], ["O", 0.8559, 0.2643, 0.4534], ["O", 0.2056, 0.1692, 0.5916], ["Hf", 0.6647, 0.4388, 0.846], ["O", 0.9899, 0.4671, 0.4679], ["Hf", 0.8111, 0.4645, 0.7453], ["In", 0.6196, 0.1331, 0.6377], ["Hf", 0.8654, 0.2206, 0.8348], ["O", 0.4084, 0.2132, 0.7654], ["O", 0.776, 0.5796, 0.6161], ["O", 0.1148, 0.1203, 0.9906], ["O", 0.027, 0.0449, 0.4577], ["Hf", 0.9196, 0.2372, 0.664], ["O", 0.3438, 0.2184, 0.857], ["Hf", 0.0222, 0.5746, 0.5215], ["O", 0.5449, 0.8183, 0.6479], ["O", 0.2288, 0.0772, 0.7231], ["O", 0.819, 0.555, 0.8724], ["O", 0.8009, 0.5148, 0.955], ["Hf", 0.8252, 0.1223, 0.5664], ["O", 0.2272, 0.9646, 0.6372], ["Hf", 0.0798, 0.084, 0.758], ["O", 0.7599, 0.0067, 0.8577], ["In", 0.4049, 0.997, 0.7579], ["O", 0.9161, 0.938, 0.5687], ["O", 0.2471, 0.9721, 0.873], ["O", 0.9094, 0.404, 0.6946], ["O", 0.7892, 0.6051, 0.7004], ["O", 0.3725, 0.3785, 0.4402], ["O", 0.9538, 0.1643, 0.7192], ["Hf", 0.9237, 0.9387, 0.8346], ["O", 0.9793, 0.1025, 0.8671], ["Hf", 0.0665, 0.4293, 0.8033], ["O", 0.125, 0.631, 0.439], ["O", 0.6939, 0.7494, 0.9153], ["Hf", 0.1031, 0.007, 0.5857], ["O", 0.69, 0.2633, 0.8173], ["O", 0.8855, 0.8767, 0.4372], ["O", 0.772, 0.1108, 0.6746], ["Hf", 0.6525, 0.938, 0.9003], ["O", 0.9999, 0.6039, 0.5861], ["O", 0.6592, 0.0357, 0.5815], ["In", 0.2546, 0.1405, 0.6631], ["O", 0.9908, 0.9349, 0.7222], ["O", 0.192, 0.6517, 0.5399], ["Hf", 0.9125, 0.4028, 0.9132], ["Hf", 0.8767, 0.7515, 0.5788], ["O", 0.2554, 0.4775, 0.9476], ["O", 0.9457, 0.7781, 0.9657], ["Hf", 0.701, 0.7508, 0.6728], ["Hf", 0.3121, 0.7986, 0.5305], ["O", 0.7209, 0.7268, 0.4685], ["O", 0.0953, 0.979, 0.8089], ["O", 0.8328, 0.5598, 0.5323], ["O", 0.6439, 0.1362, 0.4359], ["O", 0.7282, 0.868, 0.7144], ["O", 0.3187, 0.7038, 0.9004], ["O", 0.1106, 0.2654, 0.6599], ["O", 0.8838, 0.0766, 0.7888], ["O", 0.1798, 0.2167, 0.9144], ["O", 0.13, 0.6376, 0.9917], ["O", 0.6138, 0.6216, 0.9877], ["Hf", 0.9967, 0.2688, 0.4945], ["Hf", 0.8044, 0.027, 0.731], ["O", 0.4344, 0.9396, 0.5623], ["O", 0.5124, 0.8212, 0.874], ["O", 0.1439, 0.2229, 0.8019], ["O", 0.0004, 0.3493, 0.8598], ["O", 0.0743, 0.6473, 0.6651], ["In", 0.0292, 0.8363, 0.6721], ["Hf", 0.1638, 0.1236, 0.8589], ["O", 0.2197, 0.4737, 0.6116], ["O", 0.6188, 0.1356, 0.9901], ["O", 0.1665, 0.2591, 0.4662], ["O", 0.9647, 0.7574, 0.5178]]}, "definitions": "The barrier for holes is the channel's valence edge less the insulator's, and that for electrons is the insulator's conduction edge less the channel's. By our own rule, the glass's valence edge passes over one filled level for every 20 anions, which in oxides usually puts it 0.2 to 0.7 eV under the highest, and with nitrogen can put it further. Its conduction edge passes over up to as many empty levels that are spread over fewer than ten atoms.", "run_times": ["r²SCAN and HSE06 on the channel's crystal in our DFT code (8 atoms): 26 s on 16 vCPUs (Intel Xeon).", "melt, quench and vibrations of the glass with PET-MAD, 6 runs (106 atoms): 1,585 to 1,782 s each on 4 vCPUs (AMD EPYC, Intel Xeon).", "r²SCAN relaxation of the glass in our DFT code, 6 runs (106 atoms): 212 to 595 s each on 16 vCPUs (AMD EPYC).", "levels of the glass in our DFT code, once with HSE06 and twice with dielectric-dependent PBE0, 6 runs (106 atoms): 540 to 1,050 s each on 16 vCPUs (AMD EPYC).", "melt and quench of the insulator on the channel with PET-MAD, 10 runs (216 atoms): 1,036 to 1,395 s each on 16 vCPUs (AMD EPYC).", "r²SCAN relaxation of the stack in our DFT code, 10 runs (216 atoms): 170 to 409 s each on 16 vCPUs (AMD EPYC, Intel Xeon)."]}